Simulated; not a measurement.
{"defect": "Al in place of Mo", "place": "1.0 Å from the electrode's outer plane at interface 1", "stack": "amorphous Al₂O₃ between Mo(110) electrodes with 6.2 more O per nm²", "series": ["The electrode's outermost Mo site at interface 1, in a stack of amorphous Al₂O₃ between Mo(110) electrodes with 6.2 more O per nm², by what takes it", "Al in place of Mo, in a stack of amorphous Al₂O₃ between Mo(110) electrodes with 6.2 more O per nm², by its depth"], "model": "The clean cell has 259 atoms and an area of 112 Å², with sides of 10.3 and 10.9 Å. It repeats the electrode and the oxide with no vacuum, so it's a shorted capacitor with two interfaces, whose outer planes of metal are 19.3 Å apart. The electrode is 5 atomic planes of bcc Mo(110). It has r²SCAN's lattice. The oxide has 7 O atoms beyond its formula for each interface. So thin a glass lies partly in layers along the electrodes. The learned potential PET-MAD melted the oxide and cooled it over 19 ps to its bulk's density, with springs that kept the electrode whole and the layers from mixing. r²SCAN took one of 3 such stacks, in which less space charge was frozen than in the lowest, tried 14 local disturbances on it (none of the last round lowered it by over 0.06 eV), and relaxed its atoms and period. It is one model, and a real interface has many structures. A barrier comes from a straight line through the oxide's inner potentials, extended towards the metal, though in a glass they can bend. ", "method": "Plane-wave PAW DFT, with waves that fade out about a cutoff of 510 eV and end at 561, a shifted 2×2×1 k-mesh and 0.2 eV of Gaussian smearing, extrapolated to none. The meta-GGA r²SCAN relaxed all the atoms. The screened hybrid HSE06, the meta-GGA LAK and the GGA PBEsol are single points on its structures. Each functional's last run had a search for lower electronic states, and a free spin unless a note says otherwise. A hybrid gives the oxide the widest gap of these, and is the least suited to the metal. The learned potential PET-MAD relaxed 15 starts at this site. r²SCAN relaxed 4 of the resulting forms. Before r²SCAN's lowest form was chosen, another learned potential relaxed 64 distortions of the best so far, and r²SCAN relaxed 3 of the new forms that it gave. The lattice is the clean stack's. Every formation energy includes r²SCAN's step to a 4×4×1 mesh, which is +0.03 eV. The oxide's band edges are its bulk's in the same functional, lined up by the potential at its inner atoms. A glass's lie in the tails of its bands. The cell is neutral, so any charge on the defect comes from the electrodes, whose Fermi level sets it. Every value is for this cell's 8.9 × 10¹³ defects per cm², with no correction to a lone defect. Inside the oxide that density favours smaller charges, lowers a positive defect's levels and raises a negative one's. No value has vibrations or temperature.", "known_errors": "Against 10 measured barriers for electrons, in stacks with stoichiometric interfaces, HSE06 was 1.34 eV off on average (42% of their size), mostly too low. That failed our check, as it did no better between like cases than predicting no change. Against 8 measured barriers for electrons, in stacks with oxidised interfaces, HSE06 was 0.80 eV off on average (25% of their size), mostly too low. That failed our check, as it did no better between like cases than predicting no change. A defect's shift of the barrier had the measured sign in 9 of 9 cases in HSE06, as a median over sites, though 7 of those medians were under 0.1 eV. No formation energy or size of a shift was checked. Where this model's barriers differ from a real gate's, a defect inside the oxide can take another charge there, and its energy differs by about its charge times that. In r²SCAN, doubling the cell's area (at one k-point) lowered the formation energies of charged defects inside the oxide by 0.07 to 0.21 eV in HfO₂ (four cases, averaging 3.5% of their mean size) and by 0.4 to 0.5 eV in SiO₂ (three, 23%). It moved two in amorphous Al₂O₃ by −0.1 and +0.7 eV, the second of which had rebuilt the small cell's glass, and two at an interface by up to 0.06 eV. A harder search, from other random starts, agreed within 0.02 eV in 22 of 23 sampled cases, and lowered one O vacancy in a glass by 1.4 eV (23%). Both used only PET-MAD. Further starts from another learned potential lowered 5 of 50 cases by over 0.1 eV, by a median of 0.4 eV (19%) and up to 4.8, and the method says whether this case had those. No search annealed, so a lower form can still be missed, above all in a glass.", "conventions": "A formation energy exchanges atoms with fcc Al and bcc Mo. A solid element has its r²SCAN structure and no spin, and a hybrid's energy for a metal is a doubtful zero. Edges and peaks count from the Fermi level, and the near atoms' places from the defect, with z rising through the oxide from interface 1 to 2. The barrier runs from the Fermi level to the oxide's conduction edge. The bands' shift fades towards a far electrode because the two are shorted. The barrier's shift follows that of the bands back to the nearer interface, and a positive one raises the electrode's effective work function.", "the_site_in_the_clean_stack_in_r²SCAN": [{"atom": "Mo72", "bonds_angstrom": ["O 2.29", "O 2.29", "O 2.38", "Mo 2.50", "Mo 2.73", "Mo 2.84", "Mo 2.92", "Mo 3.26", "Mo 3.29"], "bader_charge": 0.61}], "formation_energy_eV": {"HSE06": -1.17, "LAK": -0.84, "r²SCAN": -1.07, "PBEsol": -0.96}, "electron_barrier_of_the_clean_interface_eV": {"HSE06": 1.79, "LAK": 1.5, "r²SCAN": 1.46, "PBEsol": 1.01}, "shift_of_that_barrier_eV": {"HSE06": -0.05, "LAK": -0.06, "r²SCAN": -0.05, "PBEsol": -0.04}, "agreement_of_the_functionals": {"formation_energy": "the same sign in all, with a spread of 0.33 eV, or 33% of its mean size", "shift_of_the_barrier": "the same sign in all, with a spread of 0.02 eV"}, "relaxed_structure": {"r²SCAN": {"bonds_angstrom": {"Al260": {"O165": 1.84, "O216": 1.87, "O163": 1.9, "Mo68": 2.75}}, "broken_bonds_angstrom": {"Mo80–O165": 3.09}, "largest_move_of_a_host_atom_angstrom": {"within 5 Å": 0.37, "beyond": 0.1}, "near_atoms_angstrom": {"Al260": [0.0, 0.0, 0.0], "O165": [1.11, -1.43, 0.36], "O216": [-1.69, -0.67, 0.45], "O163": [0.48, 0.43, 1.79], "Mo68": [-0.08, 2.54, -1.03], "Al201": [1.44, -1.08, 2.12], "Mo73": [-2.54, 0.6, -1.04], "Al197": [0.59, 2.1, 2.24], "Mo76": [0.3, -3.06, -0.93], "Mo79": [2.97, -0.74, -1.0], "Mo77": [-2.17, -2.21, -0.94], "O215": [-0.2, 3.14, 1.09], "Mo60": [-1.05, -1.11, -3.08], "Mo75": [2.48, 2.18, -1.03], "Mo55": [1.31, 0.96, -3.14], "Al131": [-3.03, -0.67, 1.74], "O248": [-1.21, -3.43, 0.64]}}}, "other_minima_without_the_electronic_search": {"r²SCAN": [{"eV_higher": 0.3, "bonded_to": "three O and one Mo"}]}, "electrons": {"HSE06": {"oxide_edges_nearest_the_defect_in_the_clean_stack_eV": {"valence": -3.65, "conduction": 1.79}, "bader_charges": {"Al260": 1.95, "O165": -1.61, "O216": -1.54, "O163": -1.73, "Mo68": 0.07}, "their_changes_from_the_clean_stack": {"O165": -0.19, "O216": -0.19, "O163": -0.1, "Mo68": -0.24}, "spin_on_the_near_atoms_muB": 0.0, "shift_of_the_oxide's_bands_eV_by_distance_from_that_interface": {"4 Å": -0.03, "7 Å": -0.04, "10 Å": -0.03, "13 Å": -0.02, "16 Å": -0.01}}, "LAK": {"oxide_edges_nearest_the_defect_in_the_clean_stack_eV": {"valence": -2.98, "conduction": 1.5}, "bader_charges": {"Al260": 1.88, "O165": -1.62, "O216": -1.55, "O163": -1.74, "Mo68": 0.1}, "their_changes_from_the_clean_stack": {"O165": -0.18, "O216": -0.18, "O163": -0.09, "Mo68": -0.22}, "spin_on_the_near_atoms_muB": 0.0, "shift_of_the_oxide's_bands_eV_by_distance_from_that_interface": {"4 Å": -0.04, "7 Å": -0.04, "10 Å": -0.03, "13 Å": -0.02, "16 Å": -0.01}}, "r²SCAN": {"oxide_edges_nearest_the_defect_in_the_clean_stack_eV": {"valence": -2.92, "conduction": 1.46}, "bader_charges": {"Al260": 1.93, "O165": -1.61, "O216": -1.53, "O163": -1.73, "Mo68": 0.07}, "their_changes_from_the_clean_stack": {"O165": -0.19, "O216": -0.19, "O163": -0.1, "Mo68": -0.24}, "spin_on_the_near_atoms_muB": 0.0, "shift_of_the_oxide's_bands_eV_by_distance_from_that_interface": {"4 Å": -0.04, "7 Å": -0.04, "10 Å": -0.03, "13 Å": -0.02, "16 Å": -0.01}}, "PBEsol": {"oxide_edges_nearest_the_defect_in_the_clean_stack_eV": {"valence": -2.6, "conduction": 1.01}, "bader_charges": {"Al260": 1.87, "O165": -1.56, "O216": -1.49, "O163": -1.7, "Mo68": 0.08}, "their_changes_from_the_clean_stack": {"O165": -0.21, "O216": -0.2, "O163": -0.12, "Mo68": -0.21}, "spin_on_the_near_atoms_muB": 0.0, "shift_of_the_oxide's_bands_eV_by_distance_from_that_interface": {"4 Å": -0.02, "7 Å": -0.03, "10 Å": -0.02, "13 Å": -0.02, "16 Å": -0.01}}}, "run_times": ["search of the defect's forms with the learned potential PET-MAD (259 atoms): 505 s on 16 vCPUs (AMD EPYC).", "relaxation with r²SCAN, 8 runs (259 atoms): 69 to 434 s each on 16 vCPUs (AMD EPYC).", "single point with r²SCAN, 4 runs (259 atoms): 315 to 1,485 s each on 16 vCPUs (AMD EPYC).", "relaxations with a learned potential, and not DFT (259 atoms): 14 s on one shared H100.", "single point with HSE06, 2 runs (259 atoms): 155 to 186 s each on one H200.", "single point with LAK, 2 runs (259 atoms): 894 to 3,351 s each on 16 vCPUs (AMD EPYC, Intel Xeon).", "single point with PBEsol, 2 runs (259 atoms): 379 to 775 s each on 16 vCPUs (AMD EPYC)."]}